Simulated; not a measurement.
{"formula": "Cu2SiTe3", "space_group": "Cc", "property": "point defect", "of": {"defect": "Te on Si's site"}, "method": {"name": "HSE06 supercell at one k-point, with the atoms held where r²SCAN+rVV10 left them after a search in PBEsol, and corrected for its size", "program": "VASP 6.6.1, with our DFT code for the band gap and the permittivities, our DFT code for the step to the valence-band top, and pydefect 0.10.1 for the correction", "known_error": "This sort of defect wasn't checked systematically, but donors' levels deeper than 0.1 eV were 0.3 eV from measured ones on average, and anion vacancies' 0.5 eV. Any check of this hybrid's levels against measurement, here or in the notes, used r²SCAN's step from the supercell's highest filled level to the valence-band top. None was repeated with the hybrid's own step, which is used here. That step is calculated in our DFT code, and is taken to be the same in VASP."}, "notes": ["Only the nearest neighbours are listed, so longer bonds may be left out.", "The remaining notes are on the crystal's structure and ground state.", "The ground state's two gaps alone don't show whether spin–orbit coupling has inverted the bands.", "r²SCAN+rVV10 puts Cu's and Ag's filled d levels too high, so such a compound's gap is typically 0.6 to 1.1 eV too narrow, and can close.", "With spin–orbit coupling a gap in r²SCAN+rVV10 is usually too narrow, unless the bands are inverted, so it needn't be nearer the real one than the gap without."], "caution": "Some of these results are doubtful; see the notes after them.", "structure": {"cell": {"a": 7.191, "b": 12.532, "c": 7.208, "beta": 108.97}, "sites": [["Cu", "4a", 0, 0.0851, 0], ["Cu", "4a", 0.0127, 0.2534, 0.5045], ["Si", "4a", 0.0219, 0.415, 0.0201], ["Te", "4a", 0.3799, 0.084, 0.1345], ["Te", "4a", 0.3858, 0.2481, 0.6329], ["Te", "4a", 0.391, 0.4151, 0.1265]], "relaxed_in": "r²SCAN+rVV10", "starting_structure": "a calculated one from the Materials Project"}, "values": {"host_band_gap_eV": 0.87, "stable_charges": [0, -1], "further_charges_may_be_stable": true, "transition_levels": [{"charges": "0/-1", "above_valence_band_eV": 0.41, "below_conduction_band_eV": 0.46}]}, "ground_state": {"method": "r²SCAN+rVV10", "program": "our DFT code", "energy_above_hull_meV_per_atom": 21, "magnetic_order": "none"}, "notes_on_the_results": {"notes": ["Charges from +2 to −2 were calculated, in a supercell of 48 atoms whose images lie 11.0 Å apart. There, at one mean-value k-point, away from Γ, VASP relaxed 18 defect structures with PBEsol, and then, with r²SCAN+rVV10, the best at each charge that the defect held. A relaxation stops, often at its first step in the second functional, once it is predicted to gain under 4 meV more in the first or 8 meV in the second, and that gain is counted. One that runs out of steps may have up to 50 meV left. The size correction (after Kumagai and Oba) uses a static permittivity of 11.8 to 14.0 by axis, from our DFT code's perturbation theory with r²SCAN. That functional gives this crystal a direct gap of only 0.52 eV, so the permittivity is a rough one, from a coarse k-mesh that avoids the points of high symmetry.", "VASP then ran HSE06 on three of the defect's structures and on the perfect cell, with the atoms held. Those are the states that were stable in r²SCAN or might become so, and the hybrid hasn't tested any other charge. The valence-band top is the perfect cell's highest level, moved by HSE06's own step from its k-point to the true top, and the gap of 0.9 eV is HSE06's by our DFT code. These values leave out spin–orbit coupling, which narrows the ground state's gap by 0.15 eV. The step from the perfect cell's highest filled level to the valence-band top is 0.11 eV, by two HSE06 runs in our DFT code on r²SCAN+rVV10's structures: the perfect supercell at its one k-point, and the crystal's own cell on a k-mesh. Having only one k-point shifts that level, usually downwards through the exact exchange, and counting the step from it cancels that error.", "As the Fermi level rises through the gap, the defect's charge goes from 0 to −1. (0/−1) lies 0.41 eV above the valence-band top and 0.46 eV below the conduction-band bottom. No positive state was found to be stable in the gap.", "Counting from the valence-band top, the study from r²SCAN+rVV10's energies, in the same gap, has (0/−1) at 0.52 eV.", "At a charge of 0, it has 4 Te at 2.78 to 3.15 Å, where Si had 4 Te at 2.51 to 2.63 Å. At a charge of −1, with one unpaired electron and 53% of the atoms' spin on two Te, it has 4 Te at 2.78 to 3.35 Å, where Si had 4 Te at 2.51 to 2.63 Å, and lies 0.9 Å off the site.", "The study in r²SCAN has this doubt. By a count of its electrons it could be a donor, but no run at a positive charge gave a state that is counted. r²SCAN's valence band lies above HSE06's, and may cover a donor level. So any level near that band may be wrong, and a positive charge may be stable.", "The remaining notes are on the crystal's structure and ground state.", "Only estimates put some other structures of this formula higher, so one may still be lower. They rest on stored DFT results in our DFT code's r²SCAN, shifted by a fit to the scale of our DFT code's r²SCAN+rVV10. Only the shift depends on structures that a learned potential relaxed."]}, "run_times": {"this_property": ["Our DFT code, r²SCAN single point (12 atoms, 36 k-points): 15 s on 4 vCPUs (Intel Xeon 6975P-C).", "Our DFT code, r²SCAN single point (12 atoms, 135 k-points): 18 s on 16 vCPUs (AMD EPYC).", "Our DFT code, r²SCAN single point with band energies (12 atoms, 80 k-points, bands at 146 k-points): 3 s on one H100 GPU.", "Our DFT code, r²SCAN single point with band energies (12 atoms, 80 k-points, bands at 37 k-points): 42 s on 4 vCPUs (Intel Xeon Platinum 8488C).", "Our DFT code, r²SCAN single point with band energies (12 atoms, 80 k-points, bands at 15 k-points): 9 s on 16 vCPUs (AMD EPYC).", "Our DFT code, HSE06 single point with band energies (12 atoms, 60 k-points, bands at 4 k-points): 4.3 min on 16 vCPUs (AMD EPYC).", "Our DFT code, HSE06 single point (12 atoms, 60 k-points): 3.3 min on 16 vCPUs (AMD EPYC).", "Our DFT code, r²SCAN single point with band energies (12 atoms, 4×4×4 k-mesh, bands at 4 k-points): 17 s on 4 vCPUs (Intel Xeon 6975P-C).", "Our DFT code, r²SCAN DFPT permittivity and Born charges with their ground state (12 atoms, 3×3×3 k-mesh): 14 min on 4 vCPUs (Intel Xeon 6975P-C).", "Our DFT code, r²SCAN DFPT Γ-point phonons with their ground state (12 atoms, 3×3×3 k-mesh): 40 min on 16 vCPUs (Intel Xeon).", "pydefect, finite-size charge corrections, 17 runs: 2 s each on 4 vCPUs, summing to 34 s.", "Our DFT code, HSE06 single point of the perfect supercell for the step to the valence-band top (48 atoms, 1 k-point): 35 s on 16 vCPUs (Intel Xeon).", "Our DFT code, HSE06 single point with band edges for the step to the valence-band top (12 atoms, 80 k-points): 89 s on 16 vCPUs (Intel Xeon).", "Its runs, timed or not, include those on the perfect crystal, and the semilocal search for the defect's structures."]}}